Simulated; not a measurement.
{"formula": "MgZn7Se8", "space_group": "F-43m", "property": "a dopant's or impurity's charge states, levels and formation energy", "of": {"defect": "Ir on Mg's site"}, "series": ["Guests on Mg's site in MgZn7Se8 (F-43m)", "Ir on Mg's site in different crystals"], "results": {"r²SCAN": {"method": {"name": "r²SCAN supercell at one k-point, searched from several starting structures in PBEsol, corrected for its size, and set against HSE06's band edges, with the energies of the states that are stable or nearly so from a larger supercell of 128 atoms", "program": "VASP 6.6.1 for the supercells and the alignment of the band edges, and our DFT code for the host's permittivities, gap in HSE06 and competing phases, with our own scripts for the search, the relaxations and the size correction", "known_error": "As it's run here, against 33 measured levels of 4d and 5d metals on a site (21 in Si or Ge), this method was 0.18 eV off on average, or 14% of the gap (35% at worst), and mostly too high, where guessing mid-gap is 26% off. Any that it didn't find in the gap (5) count as at its edge. That passed our mark. The tests of the method as it's run here weren't blind: the calculation, and our rules for which values count, were refined after results on those cases had been seen, though nothing was fitted to them. Formation energies were checked only for 8 interstitial 3d metals in Si, and were 0.43 eV (16%) from measured ones on average, and mostly too low.", "formation_energies": "They are VASP's, all raised by 0.01 eV, which is our DFT code's difference from it on single points at a charge of 0, each with its own elements. That is because VASP's PAW files here are lighter."}, "values": {"host_band_gap_in_HSE06_eV": 2.5, "stable_charges": [2, 1, 0, -1], "transition_levels": [{"charges": "+2/+1", "above_valence_band_eV": 0.4, "below_conduction_band_eV": 2.1}, {"charges": "+1/0", "above_valence_band_eV": 0.92, "below_conduction_band_eV": 1.57}, {"charges": "0/-1", "above_valence_band_eV": 2.32, "below_conduction_band_eV": 0.18}], "formation_energy_with_fermi_level_at_valence_band_top_eV": {"+3": 1.06, "+2": 1.03, "+1": 1.43, "0": 2.36, "-1": 4.67, "-2": 7.36, "-3": 10.26}, "formation_energy_with_fermi_level_in_mid_gap_eV": 2.36, "growth_for_these_energies": {"favours_the_defect": "most", "chemical_potentials_from_elements_at_0_K_eV": {"Ir": 0.0, "Mg": -2.32}, "in_equilibrium_with": ["the phases into which the crystal would decompose, in its place", "elemental Ir", "solid IrSe₂ from the Materials Project", "solid MgSe from the Materials Project"]}, "unpaired_electrons": {"+2": 1, "+1": null, "0": 3, "-1": 2}, "capture_of_a_carrier": {"charge_before": 1, "captures": "electron", "zero_phonon_line_eV": 1.57, "relaxation_energy_eV": 0.25, "mean_phonon_energy_meV": 24, "huang_rhys_factor": 10.4, "classical_barrier_to_nonradiative_capture_eV": 1.75, "emission_peak_if_radiative_eV": 1.32, "emission_width_at_300_K_eV": 0.28}}, "bader_charges": {"method": "Bader's partition of r²SCAN's density in our DFT code, on VASP's structures and spins, in units of e. They are usually much smaller than formal charges.", "by_the_cell's_charge": {"+2": {"guest": 0.29, "atom_that_it_replaces": 1.64, "nearest_neighbours": [{"element": "Se", "count": 4, "mean_charge": -0.51, "in_the_perfect_crystal": -1.04}]}, "+1": {"guest": 0.27, "atom_that_it_replaces": 1.64, "nearest_neighbours": [{"element": "Se", "count": 4, "mean_charge": -0.6, "in_the_perfect_crystal": -1.04}]}, "0": {"guest": 0.23, "atom_that_it_replaces": 1.64, "nearest_neighbours": [{"element": "Se", "count": 4, "mean_charge": -0.68, "in_the_perfect_crystal": -1.04}]}, "−1": {"guest": 0.02, "atom_that_it_replaces": 1.64, "nearest_neighbours": [{"element": "Se", "count": 4, "mean_charge": -0.71, "in_the_perfect_crystal": -1.04}]}}}, "second_code": {"method": "Our DFT code repeated the stable states in r²SCAN as single points on VASP's structures and spins, with its own PAW files and its own energies of the elements. It then searched each for a lower electronic state, with the spin free and the atoms held. The structures, the band edges, any change in a larger supercell and any hydrogen-like estimate are taken from the first calculation, so those aren't checked.", "levels_above_valence_band": {"(+2/+1)": {"VASP_eV": 0.4, "dft_eV": 0.42, "difference_as_percent_of_the_gap": 0.8}, "(+1/0)": {"VASP_eV": 0.92, "dft_eV": 0.92, "difference_as_percent_of_the_gap": -0.2}, "(0/−1)": {"VASP_eV": 2.32, "dft_eV": 2.34, "difference_as_percent_of_the_gap": 1.0}}, "formation_energy_from_the_elements_in_mid_gap": {"VASP_eV": 4.67, "dft_eV": 4.68, "difference_as_percent": 0.2}, "search_by_charge": {"+2": "It found no state more than 0.05 eV lower.", "+1": "It found no state more than 0.05 eV lower.", "0": "It found no state more than 0.05 eV lower.", "−1": "It found no state more than 0.05 eV lower."}}}, "HSE06": {"method": {"name": "HSE06 supercell at one k-point, with the atoms relaxed from where r²SCAN left them after a search in PBEsol, and corrected for its size, with r²SCAN's changes of energy in a larger supercell of 128 atoms", "program": "Our DFT code, after the semilocal runs in VASP 6.6.1, with our own scripts for the search, the relaxations and the size correction", "known_error": "As it's run here, against 33 measured levels of 4d and 5d metals on a site (21 in Si or Ge), this method was 0.12 eV off on average, or 10% of the gap (32% at worst), and mostly too high, where guessing mid-gap is 26% off. Any that it didn't find in the gap (6) count as at its edge. That passed our mark. The tests of the method as it's run here weren't blind: the calculation, and our rules for which values count, were refined after results on those cases had been seen, though nothing was fitted to them."}, "values": {"host_band_gap_eV": 2.5, "stable_charges": [2, 1, 0, -1], "transition_levels": [{"charges": "+2/+1", "above_valence_band_eV": 0.23, "below_conduction_band_eV": 2.27}, {"charges": "+1/0", "above_valence_band_eV": 0.79, "below_conduction_band_eV": 1.71}, {"charges": "0/-1", "above_valence_band_eV": 2.36, "below_conduction_band_eV": 0.14}]}}, "DD-RSH-CAM": {"method": {"name": "DD-RSH-CAM supercell at one k-point, with the atoms relaxed from where r²SCAN left them after a search in PBEsol, and corrected for its size, with r²SCAN's changes of energy in a larger supercell of 128 atoms", "program": "Our DFT code, after the semilocal runs in VASP 6.6.1, with our own scripts for the search, the relaxations and the size correction", "known_error": "As it's run here, against 31 measured levels of 4d and 5d metals on a site (21 in Si or Ge), this method was 0.17 eV off on average, or 13% of the gap (32% at worst), and mostly too high, where guessing mid-gap is 25% off. Any that it didn't find in the gap (6) count as at its edge. That passed our mark. It gave no value for 2 more. The tests of the method as it's run here weren't blind: the calculation, and our rules for which values count, were refined after results on those cases had been seen, though nothing was fitted to them."}, "values": {"host_band_gap_eV": 3.2, "stable_charges": [2, 1, 0, -1], "transition_levels": [{"charges": "+2/+1", "above_valence_band_eV": 0.37, "below_conduction_band_eV": 2.83}, {"charges": "+1/0", "above_valence_band_eV": 0.9, "below_conduction_band_eV": 2.3}, {"charges": "0/-1", "above_valence_band_eV": 2.76, "below_conduction_band_eV": 0.44}], "capture_of_a_carrier": {"charge_before": 1, "captures": "electron", "zero_phonon_line_eV": 2.3, "relaxation_energy_eV": 0.4, "mean_phonon_energy_meV": 25, "huang_rhys_factor": 16.1, "classical_barrier_to_nonradiative_capture_eV": 2.27, "emission_peak_if_radiative_eV": 1.9, "emission_width_at_300_K_eV": 0.35}}}}, "formation_energy_from_the_elements_in_mid_gap": {"about": "The guest comes from its element at 0 K, and any atom that it replaces returns to its own, so no compound limits their chemical potentials. The Fermi level is in the middle of HSE06's gap, and each method has its own lowest charge there. The elements have r²SCAN's structures and magnetic orders in each method, but for weak moments and moves worth under 0.05 eV, and any change that r²SCAN found in a larger supercell is added in each. Unless it's noted otherwise, the r²SCAN and rev-vdW-DF2 values are VASP's, shifted by our DFT code's difference from it on single points in r²SCAN. The HSE06 value comes from the same code and supercells as its levels, with no dispersion forces. The rev-vdW-DF2 value comes from single points in VASP on r²SCAN's structures and spins, at each charge within 0.5 eV of the lowest in r²SCAN. HSE06's and rev-vdW-DF2's formation energies haven't been checked against measurements. HSE06's value rests on elemental Ir, and a hybrid is poorly suited to a metal with partly filled d bands.", "r²SCAN": {"program": "VASP, shifted towards our DFT code", "charge": 0, "energy_eV": 4.68}, "HSE06": {"program": "our DFT code", "charge": 0, "energy_eV": 4.27, "by_charge_with_fermi_level_at_valence_band_top_eV": {"+2": 3.26, "+1": 3.49, "0": 4.27, "−1": 6.63}}, "rev-vdW-DF2": {"program": "VASP, shifted towards our DFT code", "charge": 0, "energy_eV": 4.83}, "agreement": {"on_the_sign": "they agree", "spread_eV": 0.56, "spread_as_percent_of_the_mean_size": 12}}, "explaining_quantities": {"about": "These are for the first supercell, and the charges that came out stable, except those whose energy is only an estimate. Each functional relaxes from the last one's structure, and stops once it's predicted to gain under 8 meV more (16 in r²SCAN, after its first step), so distances may be a few hundredths of an Å off its own minimum, or still the last one's. One k-point can split bonds that should be equal, by as much as 6% for a soft centre in a narrow gap, and so a splitting of that size doesn't show a real distortion. A guest's move off its site may be false too. Orbitals are Kohn–Sham ones at the supercell's one k-point, which misses the band edges, and count from that functional's own valence-band top with no correction for the cell's charge, so they aren't transition levels. The nearest atoms needn't all be bonded.", "host_band_edges_on_r²SCAN's_structure_with_the_mean_potentials_aligned": {"r²SCAN": {"valence_band_top_eV": 0.0, "conduction_band_bottom_eV": 1.95}, "HSE06": {"valence_band_top_eV": -0.34, "conduction_band_bottom_eV": 2.16}}, "host_static_permittivity_in_r²SCAN_principal_values": [9.2, 9.2, 9.2], "r²SCAN": {"moments_and_shares": "within VASP's atomic spheres", "nearest_atoms_of_the_replaced_atom_Å": {"Se": [2.52, 2.52, 2.52, 2.52]}, "by_charge": {"+2": {"nearest_atoms_Å": {"Se": [2.39, 2.39, 2.39, 2.42]}, "guest_off_its_site_Å": 0.05, "largest_move_of_a_host_atom_Å": 0.17, "the_cell's_moment_μB": 1, "moment_on_the_guest_μB": 0.53, "highest_filled_orbital": {"eV": 0.18, "percent_on_the_guest": 45}, "lowest_empty_orbital": {"eV": 0.71, "percent_on_the_guest": 47}}, "+1": {"is_settled": false, "nearest_atoms_Å": {"Se": [2.41, 2.43, 2.43, 2.46]}, "guest_off_its_site_Å": 0.03, "largest_move_of_a_host_atom_Å": 0.16, "the_cell's_moment_μB": 2, "moment_on_the_guest_μB": 1.12, "highest_filled_orbital": {"eV": 0.49, "percent_on_the_guest": 41}, "lowest_empty_orbital": {"eV": 0.84, "percent_on_the_guest": 49}}, "0": {"nearest_atoms_Å": {"Se": [2.47, 2.47, 2.47, 2.47]}, "guest_off_its_site_Å": 0.01, "largest_move_of_a_host_atom_Å": 0.06, "the_cell's_moment_μB": 3, "moment_on_the_guest_μB": 1.74, "highest_filled_orbital": {"eV": 0.68, "percent_on_the_guest": 45}, "lowest_empty_orbital": {"eV": 1.84, "percent_on_the_guest": 69}}, "-1": {"nearest_atoms_Å": {"Se": [2.43, 2.49, 2.5, 2.5]}, "guest_off_its_site_Å": 0.3, "largest_move_of_a_host_atom_Å": 0.21, "the_cell's_moment_μB": 2, "moment_on_the_guest_μB": 1.28, "highest_filled_orbital": {"eV": 1.6, "percent_on_the_guest": 68}, "lowest_empty_orbital": {"eV": 2.66, "percent_on_the_guest": 73}}}}, "HSE06": {"moments_and_shares": "Hirshfeld's and Voronoi's, in our DFT code", "nearest_atoms_of_the_replaced_atom_Å": {"Se": [2.52, 2.52, 2.52, 2.52]}, "by_charge": {"+2": {"nearest_atoms_Å": {"Se": [2.37, 2.37, 2.37, 2.4]}, "guest_off_its_site_Å": 0.08, "largest_move_of_a_host_atom_Å": 0.19, "the_cell's_moment_μB": 1, "moment_on_the_guest_μB": 0.54, "highest_filled_orbital": {"eV": 0.07, "percent_on_the_guest": 30}, "lowest_empty_orbital": {"eV": 1.23, "percent_on_the_guest": 38}}, "+1": {"nearest_atoms_Å": {"Se": [2.39, 2.41, 2.41, 2.43]}, "guest_off_its_site_Å": 0.04, "largest_move_of_a_host_atom_Å": 0.21, "the_cell's_moment_μB": 2, "moment_on_the_guest_μB": 1.18, "highest_filled_orbital": {"eV": 0.4, "percent_on_the_guest": 27}, "lowest_empty_orbital": {"eV": 1.46, "percent_on_the_guest": 40}}, "0": {"nearest_atoms_Å": {"Se": [2.47, 2.47, 2.47, 2.47]}, "guest_off_its_site_Å": 0.0, "largest_move_of_a_host_atom_Å": 0.06, "the_cell's_moment_μB": 3, "moment_on_the_guest_μB": 1.91, "highest_filled_orbital": {"eV": 0.61, "percent_on_the_guest": 32}, "lowest_empty_orbital": {"eV": 2.58, "percent_on_the_guest": 53}}, "-1": {"nearest_atoms_Å": {"Se": [2.43, 2.49, 2.49, 2.49]}, "guest_off_its_site_Å": 0.3, "largest_move_of_a_host_atom_Å": 0.21, "the_cell's_moment_μB": 2, "moment_on_the_guest_μB": 1.39, "highest_filled_orbital": {"eV": 1.61, "percent_on_the_guest": 53}, "lowest_empty_orbital": {"eV": 3.4, "percent_on_the_guest": 1}}}}, "DD-RSH-CAM": {"moments_and_shares": "Hirshfeld's and Voronoi's, in our DFT code", "nearest_atoms_of_the_replaced_atom_Å": {"Se": [2.51, 2.51, 2.51, 2.51]}, "by_charge": {"+2": {"nearest_atoms_Å": {"Se": [2.36, 2.36, 2.36, 2.4]}, "guest_off_its_site_Å": 0.08, "largest_move_of_a_host_atom_Å": 0.2, "the_cell's_moment_μB": 1, "moment_on_the_guest_μB": 0.59, "highest_filled_orbital": {"eV": -0.02, "percent_on_the_guest": 26}, "lowest_empty_orbital": {"eV": 1.69, "percent_on_the_guest": 38}}, "+1": {"nearest_atoms_Å": {"Se": [2.39, 2.41, 2.42, 2.45]}, "guest_off_its_site_Å": 0.04, "largest_move_of_a_host_atom_Å": 0.2, "the_cell's_moment_μB": 2, "moment_on_the_guest_μB": 1.29, "highest_filled_orbital": {"eV": 0.29, "percent_on_the_guest": 22}, "lowest_empty_orbital": {"eV": 1.86, "percent_on_the_guest": 39}}, "0": {"nearest_atoms_Å": {"Se": [2.49, 2.49, 2.5, 2.49]}, "guest_off_its_site_Å": 0.0, "largest_move_of_a_host_atom_Å": 0.02, "the_cell's_moment_μB": 3, "moment_on_the_guest_μB": 2.06, "highest_filled_orbital": {"eV": 0.46, "percent_on_the_guest": 25}, "lowest_empty_orbital": {"eV": 3.32, "percent_on_the_guest": 54}}, "-1": {"nearest_atoms_Å": {"Se": [2.46, 2.51, 2.52, 2.52]}, "guest_off_its_site_Å": 0.31, "largest_move_of_a_host_atom_Å": 0.26, "the_cell's_moment_μB": 2, "moment_on_the_guest_μB": 1.5, "highest_filled_orbital": {"eV": 1.66, "percent_on_the_guest": 53}, "lowest_empty_orbital": {"eV": 4.1, "percent_on_the_guest": 1}}}}}, "structure": {"host": {"relaxed_in": "r²SCAN", "relaxed_by": "our DFT code", "cell": {"a": 11.404}, "sites": [["Mg", "4a", 0, 0, 0], ["Zn", "4b", 0.5, 0.5, 0.5], ["Zn", "24g", 0.0001, 0.25, 0.25], ["Se", "16e", 0.128, 0.128, 0.128], ["Se", "16e", 0.6251, 0.6251, 0.6251]], "starting_structure": "an ordered model of a disordered alloy, made by putting other elements into a structure from the Materials Project or the Crystallography Open Database and relaxing it with the learned potential PET-OMat"}, "defect_in_r²SCAN": {"supercell_vectors_Å": [[0.0, 11.404, 0.0], [-11.404, 0.0, 0.0], [0.0, 0.0, 11.404]], "the_16_nearest_atoms_from_the_guest_by_charge_Å": {"+2": [["Se", 1.42, 1.42, 1.29], ["Se", 1.42, -1.3, -1.42], ["Se", -1.3, 1.41, -1.42], ["Se", -1.4, -1.39, 1.39], ["Zn", -0.03, 2.88, 2.82], ["Zn", 2.88, -0.03, 2.82], ["Zn", -2.83, 2.88, 0.03], ["Zn", 2.88, -2.82, 0.03], ["Zn", -0.03, -2.82, -2.89], ["Zn", -2.82, -0.03, -2.89], ["Zn", 0.06, -2.87, 2.86], ["Zn", -2.87, 0.07, 2.86], ["Zn", -2.87, -2.87, -0.07], ["Zn", 0.1, 2.9, -2.91], ["Zn", 2.9, 0.1, -2.91], ["Zn", 2.9, 2.91, -0.11]], "+1, not settled": [["Se", -1.34, 1.42, -1.41], ["Se", 1.31, 1.47, 1.43], ["Se", 1.31, -1.43, -1.47], ["Se", -1.4, -1.43, 1.43], ["Zn", 2.78, -0.02, 2.84], ["Zn", 2.78, -2.84, 0.02], ["Zn", 2.79, 0.02, -2.86], ["Zn", 2.79, 2.86, -0.02], ["Zn", -2.84, -0.04, -2.83], ["Zn", -2.85, 2.84, 0.04], ["Zn", -2.86, 0.01, 2.86], ["Zn", -2.86, -2.86, -0.01], ["Zn", 0.04, 2.88, -2.88], ["Zn", 0.0, -2.89, 2.89], ["Zn", -0.09, 2.9, 2.9], ["Zn", -0.09, -2.9, -2.9]], "0": [["Se", 1.43, 1.43, 1.43], ["Se", 1.43, -1.43, -1.43], ["Se", -1.43, -1.43, 1.43], ["Se", -1.42, 1.43, -1.43], ["Zn", 2.83, 0.01, -2.83], ["Zn", 2.83, 2.83, -0.01], ["Zn", -0.02, -2.83, -2.83], ["Zn", 2.83, -0.01, 2.83], ["Zn", 2.83, -2.83, 0.01], ["Zn", -0.02, 2.83, 2.83], ["Zn", 0.01, 2.84, -2.83], ["Zn", -2.83, -0.01, -2.83], ["Zn", -2.83, 2.84, 0.01], ["Zn", 0.0, -2.84, 2.84], ["Zn", -2.84, -2.84, 0.0], ["Zn", -2.84, 0.0, 2.84]], "-1": [["Se", -1.41, -1.4, 1.39], ["Se", 1.56, 1.56, 1.16], ["Se", 1.56, -1.17, -1.57], ["Se", -1.17, 1.56, -1.56], ["Zn", 0.16, -2.71, 2.69], ["Zn", -2.71, 0.16, 2.7], ["Zn", -2.71, -2.71, -0.18], ["Zn", 2.97, 0.21, 2.61], ["Zn", 0.21, 2.97, 2.61], ["Zn", 2.97, -2.61, -0.21], ["Zn", 0.2, -2.61, -2.98], ["Zn", -2.62, 2.97, -0.21], ["Zn", -2.61, 0.21, -2.98], ["Zn", 2.99, 2.99, -0.17], ["Zn", 2.98, 0.16, -2.99], ["Zn", 0.16, 2.98, -2.99]]}}}, "notes": {"on all the methods": ["Charges from +3 to −3 were calculated, in a supercell of 64 atoms whose images lie 11.4 Å apart. There, at one mean-value k-point, away from Γ, VASP relaxed 75 defect structures with PBEsol, and then, with r²SCAN, the best at each charge that the defect held. A relaxation stops, often at its first step in the second functional, once it is predicted to gain under 4 meV more in the first or 8 meV in the second (16 after its first step), and that gain is counted. One that runs out of steps may have up to 50 meV left. The size correction (after Kumagai and Oba) uses a static permittivity of 9.2. Of the structures in PBEsol, 32 began from random distortions, at charges of +3, +2, +1, 0, −1 and −2. Where PBEsol left other forms near the best there, the lowest few were relaxed in r²SCAN too. Last, five in PBEsol began from the best structure of a nearby charge. That stage, with its finds carried to nearby charges, lowered the first supercell's own state by 0.13 eV at −2 and 0.49 eV at −3.", "Only the nearest neighbours are listed, so longer bonds may be left out.", "Every value leaves out spin–orbit coupling, which in r²SCAN narrows the host's gap by 0.12 eV (6%). It is strong in the 5d shell of Ir, so any level or spin that involves that shell is less sure.", "The host was relaxed with its symmetry kept. On a coarser k-mesh that both codes took, VASP's gap with the supercell's PAW files differs from our DFT code's in HSE06 by −0.019 eV (−0.7%), and in DD-RSH-CAM by −0.023 eV (−0.7%).", "DD-RSH-CAM's share of exact exchange comes from the electronic permittivity in r²SCAN, and wasn't made self-consistent.", "The search can still miss a lower structure. In 91 settled defects of a random sample, twelve further random starting structures at each charge that they held lowered the least energy at some Fermi level by over 0.1 eV in 11, in r²SCAN's first supercell. The median of those falls was 0.4 eV (17% of the gap), and the largest 1.9 eV. Counting unstable charges too, 27 of 424 states fell by over 0.1 eV. This record's values include no such further random structures.", "At a charge of −2 and −3, the stage with random starts replaced the search's earlier state, for a gain of under 0.5 eV. That earlier state didn't go on to any larger supercell or hybrid, where it could be the lower. ", "To scale any error here, 0.1 eV is 4% of this crystal's gap in HSE06. The tests and other runs of ours that the methods' notes cite mostly used earlier builds of the programs."], "on r²SCAN": ["Aligned by the mean electrostatic potential, HSE06's valence-band top lies 0.34 eV below r²SCAN's, and its conduction-band bottom 0.20 eV above r²SCAN's, whose gap is 1.95 eV with the supercell's settings. Unless it is said below, a deep level stays put while those edges move, so its depth changes by that edge's shift.", "With r²SCAN, VASP also relaxed the states that are stable or nearly so in a larger supercell, of 128 atoms whose images lie 16.1 Å apart, and corrected them likewise. That changed their energies by +0.22 eV at +3, +0.19 eV at +2, +0.06 eV at +1, +0.01 eV at 0, +0.12 eV at −1 and +0.17 eV at −2. The results include those changes, while the structures and the relaxation that follows a capture are the first cell's. Any other charge takes the change of the nearest one that was repeated. Counting from the valence-band top, the first cell alone gave (+3/+2) at 0.01 eV; (+2/+1) at 0.53 eV; (+1/0) at 0.97 eV; (0/−1) at 2.21 eV. A still larger cell might move (+2/+1) and (0/−1) by up to as much again, either way.", "At a charge of +1, with two unpaired electrons and 72% of the atoms' spin on one Ir, it has 4 Se at 2.41 to 2.46 Å, where Mg had 4 Se at 2.53 Å. At a charge of 0, with three unpaired electrons and 74% of the atoms' spin on one Ir, it has 4 Se at 2.47 Å, where Mg had 4 Se at 2.53 Å. At a charge of +2, with one unpaired electron and 66% of the atoms' spin on one Ir, it has 4 Se at 2.39 to 2.42 Å, where Mg had 4 Se at 2.53 Å. At a charge of −1, with two unpaired electrons and 80% of the atoms' spin on one Ir, it has 4 Se at 2.43 to 2.50 Å, where Mg had 4 Se at 2.53 Å, and lies 0.3 Å off the site.", "At a charge of −3 it or the atoms near it can rearrange, but the best such structure that was found misses being stable by 0.60 eV where it comes nearest: it has 4 Se at 2.42 to 2.67 Å and 2 Zn at 2.45 Å, where Mg had 4 Se at 2.53 Å, and lies 0.6 Å off the site, and 2 Zn atoms have moved 1.3 Å towards the defect's site.", "These energies put the crystal 8 meV per atom above its competing phases of other formulas, which is within the functional's error, so it is taken as level with them, which narrows the chemical potentials' range or fixes them.", "At a charge of +1 the defect can capture an electron from the conduction-band bottom, which frees 1.57 eV. The atoms then move, by 2.8 amu^½ Å in mass-weighted distance, and give 0.25 eV to phonons, so the emission peaks at 1.32 eV. Of that relaxation, 0.08 eV is the correction for the cell's size, mostly for the ions' polarisation beyond it. The motion and its forces are only those within the cell. By the forces that set off that motion, the phonons' mean energy is 24 meV, and so the Huang–Rhys factor is 10. That makes the band 0.18 eV wide at half its height in the cold, and 0.28 eV at 300 K. The two states' parabolas cross 1.8 eV up, which is the classical barrier to capture without light. Any error in HSE06's gap passes into these energies. Stiff modes rule the phonons' mean energy, so the Huang–Rhys factor is a lower bound. This isn't the light of a transition within Ir's own d or f shells, which wasn't calculated. In our tests of an earlier version of this method in GaN, emission peaks were 0.15 to 0.9 eV too low, or 4 to 26% of its gap.", "Where Ir has a partly filled d or f shell, its levels are less sure, since r²SCAN misplaces such a shell. The spin isn't settled, since in the first supercell, with no unpaired electrons the charge of +1 lies only about 0.13 eV higher than with two.", "At a charge of −2, where it isn't stable, the last carriers may be the band's own, which only so small a cell holds near the defect. The level (0/−1) lies inside r²SCAN's own conduction band, and would leave the gap if it moved with that edge to HSE06's. HSE06 often makes so wide a gap too narrow, by a few tenths of an eV or, in the widest, by over 2 eV, so levels may lie further from one edge or both than is given, and one just inside the true gap may be missed. The edges' error also passes into the formation energies of charged states, and of those with a shallow or localised carrier.", "The chemical potentials rest on energies at 0 K in r²SCAN, by our DFT code, of the elements, the host and any competing phases, each relaxed within its symmetry and searched for lower magnetic states in small cells. Those phases were picked from lists of known and predicted crystals by earlier calculations and learned potentials' estimates, so one may have been missed. Unmeasured cells that seem to be only the host with a little of the guest weren't counted."], "on HSE06": ["Our DFT code then relaxed the perfect cell and eight of the defect's structures in HSE06, on the same lattice. The perfect cell's atoms hardly moved. The valence-band top and the gap of 2.50 eV are HSE06's by our DFT code for the crystal's own cell, whose atoms were relaxed likewise, but on a k-mesh and with its symmetry kept. That hardly changed the gap.", "At each structure's end our DFT code searched for a lower electronic state, with the net spin free. The atoms were held in that search, so it can miss a state that is lower only once they have moved. For the states that count it found none more than 0.03 eV lower.", "With r²SCAN, VASP also relaxed the states that are stable or nearly so in a larger supercell, of 128 atoms whose images lie 16.1 Å apart, and corrected them likewise. That changed their energies by +0.22 eV at +3, +0.19 eV at +2, +0.06 eV at +1, +0.01 eV at 0, +0.12 eV at −1 and +0.17 eV at −2. HSE06 wasn't run in that cell, and its energies at those charges are given the same changes. A still larger cell might move a level by up to as much again, either way. Any other charge takes the change of the nearest one that was repeated.", "Counting from the valence-band top, the study from r²SCAN's energies, in the same gap, has (+2/+1) at 0.40 eV; (+1/0) at 0.92 eV; (0/−1) at 2.32 eV.", "At a charge of +1, with two unpaired electrons and 59% of the atoms' spin on one Ir, it has 4 Se at 2.39 to 2.43 Å, where Mg had 4 Se at 2.53 Å. At a charge of +2, with one unpaired electron and 52% of the atoms' spin on one Ir, it has 4 Se at 2.37 to 2.40 Å, where Mg had 4 Se at 2.53 Å. At a charge of 0, with three unpaired electrons and 64% of the atoms' spin on one Ir, it has 4 Se at 2.47 Å, where Mg had 4 Se at 2.53 Å. At a charge of −1, with two unpaired electrons and 70% of the atoms' spin on one Ir, it has 4 Se at 2.43 to 2.49 Å, where Mg had 4 Se at 2.53 Å, and lies 0.3 Å off the site.", "The defect's own relaxation in HSE06 gained 0.03 eV at +3, 0.02 eV at +2, 0.01 eV at +1, 0.01 eV at 0, 0.00 eV at −1, 0.01 eV at −2 and 0.01 eV at −3.", "Of that relaxation, 0.08 eV is the correction for the cell's size, mostly for the ions' polarisation beyond it. The motion and its forces are only those within the cell. By the forces that set off that motion, the phonons' mean energy is 25 meV, and so the Huang–Rhys factor is 15. That makes the band 0.22 eV wide at half its height in the cold, and 0.34 eV at 300 K. The two states' parabolas cross 1.2 eV up, which is the classical barrier to capture without light. Any error in HSE06's gap passes into these energies. Stiff modes rule the phonons' mean energy, so the Huang–Rhys factor is a lower bound. This isn't the light of a transition within Ir's own d or f shells, which wasn't calculated. This hybrid's light, as it's calculated here, wasn't checked against measurement.", "Where Ir has a partly filled d or f shell, its levels are less sure, since its starting structures and spins come from semilocal functionals, and a hybrid too can misplace such a shell. That near the valence-band top, and at so high a charge, (+2/+1) may not lie in the gap at all, given the error of the correction for the cell's size.", "HSE06 often makes so wide a gap too narrow, by a few tenths of an eV or, in the widest, by over 2 eV, so levels may lie further from one edge or both than is given, and one just inside the true gap may be missed."], "on DD-RSH-CAM": ["Our DFT code then relaxed the perfect cell and eight of the defect's structures in DD-RSH-CAM, on the same lattice. The perfect cell's atoms moved by up to 0.01 Å, which gained 0.02 eV, and the defect's structures were given the same moves beforehand. The valence-band top and the gap of 3.20 eV are DD-RSH-CAM's by our DFT code for the crystal's own cell, whose atoms were relaxed likewise, but on a k-mesh and with its symmetry kept. That hardly changed the gap. DD-RSH-CAM's share of exact exchange falls from 100% at short range to 16% at long range, which is the inverse of the crystal's electronic permittivity, and is half way between at 0.4 Å.", "At each structure's end our DFT code searched for a lower electronic state, with the net spin free. The atoms were held in that search, so it can miss a state that is lower only once they have moved. For the states that count it found none more than 0.03 eV lower.", "With r²SCAN, VASP also relaxed the states that are stable or nearly so in a larger supercell, of 128 atoms whose images lie 16.1 Å apart, and corrected them likewise. That changed their energies by +0.22 eV at +3, +0.19 eV at +2, +0.06 eV at +1, +0.01 eV at 0, +0.12 eV at −1 and +0.17 eV at −2. DD-RSH-CAM wasn't run in that cell, and its energies at those charges are given the same changes. A still larger cell might move a level by up to as much again, either way. Any other charge takes the change of the nearest one that was repeated.", "As the Fermi level rises through the gap, the defect's charge goes from +2 to +1, then 0, then −1. (+2/+1) lies 0.37 eV above the valence-band top and 2.83 eV below the conduction-band bottom. (+1/0) lies 0.90 eV above the valence-band top and 2.30 eV below the conduction-band bottom. (0/−1) lies 2.76 eV above the valence-band top and 0.44 eV below the conduction-band bottom.", "Counting from the valence-band top, the study from r²SCAN's energies, in HSE06's gap of 2.5 eV, has (+2/+1) at 0.40 eV; (+1/0) at 0.92 eV; (0/−1) at 2.32 eV. That puts (+2/+1) 2.10 eV, (+1/0) 1.57 eV and (0/−1) 0.18 eV below HSE06's conduction-band bottom.", "At a charge of +1, with two unpaired electrons and 64% of the atoms' spin on one Ir, it has 4 Se at 2.39 to 2.45 Å, where Mg had 4 Se at 2.52 Å. At a charge of +2, with one unpaired electron and 57% of the atoms' spin on one Ir, it has 4 Se at 2.36 to 2.40 Å, where Mg had 4 Se at 2.52 Å. At a charge of 0, with three unpaired electrons and 69% of the atoms' spin on one Ir, it has 4 Se at 2.49 Å, where Mg had 4 Se at 2.52 Å. At a charge of −1, with two unpaired electrons and 75% of the atoms' spin on one Ir, it has 4 Se at 2.46 to 2.52 Å, where Mg had 4 Se at 2.52 Å, and lies 0.3 Å off the site.", "At a charge of −3 it can rearrange, but the best such structure that was found misses being stable by 0.67 eV where it comes nearest: it has 4 Se at 2.41 to 2.64 Å and 2 Zn at 2.46 Å, where Mg had 4 Se at 2.52 Å, and lies 0.7 Å off the site, and 2 Zn atoms have moved 1.2 Å towards the defect's site.", "The defect's own relaxation in DD-RSH-CAM gained 0.03 eV at +3, 0.02 eV at +2, 0.01 eV at +1, 0.01 eV at 0, 0.01 eV at −1, 0.02 eV at −2 and 0.02 eV at −3.", "At a charge of +1 the defect can capture an electron from the conduction-band bottom, which frees 2.30 eV. The atoms then move, by 3.5 amu^½ Å in mass-weighted distance, and give 0.40 eV to phonons, so the emission peaks at 1.90 eV. Of that relaxation, 0.09 eV is the correction for the cell's size, mostly for the ions' polarisation beyond it. The motion and its forces are only those within the cell. By the forces that set off that motion, the phonons' mean energy is 25 meV, and so the Huang–Rhys factor is 16. That makes the band 0.23 eV wide at half its height in the cold, and 0.35 eV at 300 K. The two states' parabolas cross 2.3 eV up, which is the classical barrier to capture without light. Any error in DD-RSH-CAM's gap passes into these energies. Stiff modes rule the phonons' mean energy, so the Huang–Rhys factor is a lower bound. This isn't the light of a transition within Ir's own d or f shells, which wasn't calculated. This hybrid's light, as it's calculated here, wasn't checked against measurement.", "Where Ir has a partly filled d or f shell, its levels are less sure, since its starting structures and spins come from semilocal functionals, and a hybrid too can misplace such a shell."]}, "run_times": ["HSE06 single point, with a search for lower states, in our DFT code, 2 runs (64 atoms): 278 to 624 s each on 8 vCPUs (AMD EPYC, Intel Xeon).", "HSE06 relaxation, with a search for lower states, in our DFT code, 9 runs (64 atoms): 144 to 1,312 s each on 8 vCPUs (AMD EPYC, Intel Xeon).", "HSE06 band edges of the host in our DFT code, 2 runs (16 atoms): 53 to 92 s each on 16 vCPUs (Intel Xeon).", "HSE06 relaxation of the host's own cell in our DFT code (16 atoms): 105 s on 8 vCPUs (Intel Xeon).", "DD-RSH-CAM single point, with a search for lower states, in our DFT code, 2 runs (64 atoms): 444 to 599 s each on 8 vCPUs (AMD EPYC, Intel Xeon).", "DD-RSH-CAM relaxation, with a search for lower states, in our DFT code, 9 runs (64 atoms): 502 to 2,429 s each on 8 vCPUs (AMD EPYC, Intel Xeon).", "DD-RSH-CAM band edges of the host in our DFT code, 2 runs (16 atoms): 64 to 142 s each on 16 vCPUs (AMD EPYC, Intel Xeon).", "DD-RSH-CAM relaxation of the host's own cell in our DFT code (16 atoms): 224 s on 8 vCPUs (Intel Xeon).", "HSE06 single point of a reference in our DFT code, 2 runs (1 to 2 atoms): 16 to 37 s each on 8 vCPUs (AMD EPYC, Intel Xeon).", "r²SCAN single point, with a search for lower states, in our DFT code, 5 runs (64 atoms): 78 to 378 s each on 8 vCPUs (AMD EPYC, Intel Xeon).", "r²SCAN single point of a reference in our DFT code, 2 runs (1 to 2 atoms): 4 to 5 s each on 8 vCPUs (AMD EPYC)."]}